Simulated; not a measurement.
{"formula": "Ni2S", "space_group": "Cmc2_1", "property": "electric field gradients and quadrupole couplings", "method": {"name": "r²SCAN", "program": "our DFT code", "known_error": "In our tests on 74 crystals, 83 quadrupole couplings of various elements lay typically 10% from the measured ones, and within 25% four times in five, though small ones can be far off."}, "notes": ["The gradients are for atoms at rest. Vzz is the tensor's principal value of largest size. A coupling is the size of eQVzz/h, for the isotope's tabulated quadrupole moment Q (Stone, IAEA, INDC(NDS)-0833, 2021). A site's number counts its element's sites in the structure's order."], "caution": "Some of these results are doubtful; see the notes after them.", "values": {"sites": {"Ni1": {"Vzz_1e21_V_per_m2": -6.85, "asymmetry": 0.47, "isotope": "61Ni", "quadrupole_coupling_size_MHz": 26.8, "highest_NQR_line_MHz": 13.9}, "Ni2": {"Vzz_1e21_V_per_m2": -3.54, "asymmetry": 0.49, "isotope": "61Ni", "quadrupole_coupling_size_MHz": 13.9, "highest_NQR_line_MHz": 7.21}, "S": {"Vzz_1e21_V_per_m2": -2.24, "asymmetry": 0.24, "Vzz_axis": "along a", "isotope": "33S", "quadrupole_coupling_size_MHz": 3.75, "highest_NQR_line_MHz": 1.89}}}, "structure": {"cell": {"a": 3.279, "b": 11.65, "c": 4.057}, "sites": [["Ni", "4a", 0, 0.0638, 0], ["Ni", "4a", 0, 0.2803, 0.2151], ["S", "4a", 0, 0.1235, 0.5032]], "relaxed_in": "r²SCAN", "starting_structure": "a calculated one from the Alexandria database"}, "ground_state": {"method": "r²SCAN", "program": "our DFT code", "energy_above_hull_meV_per_atom": 71, "magnetic_order": "none"}, "notes_on_the_results": {"notes": ["By Löwdin's projections, S's p orbital along the axis of Vzz holds 1.57 electrons, and the two across it 1.52 each on average. These counts move charge from anions to cations, so they compare only between sites with like neighbours, and to about 0.03 electron. In our tests an imbalance of under 0.2 electron followed the gradient poorly.", "The gradient at Ni1 and Ni2 is less sure than the known error says. In our repeats of gradients over 0.3 × 10²¹ V/m² that passed our other checks, our DFT code's and VASP's sizes differed by over a quarter at 17 of 48 sites of Ni and 12 of 44 of Ir, against 4% of all others.", "At Ni1 and Ni2, a coarser mesh of k-points may change the gradient by up to a quarter, or by 0.04 × 10²¹ V/m² where it is small."]}, "run_times": {"this_property": ["Our DFT code, r²SCAN single point with electric field gradients (6 atoms, 4,900 k-points): 32 s on 16 vCPUs (Intel Xeon).", "Our DFT code, r²SCAN single point with electric field gradients (6 atoms, 2,352 k-points): 47 s on 4 vCPUs (AMD EPYC).", "Our DFT code, r²SCAN single point (6 atoms, 1,200 k-points): 32 s on 4 vCPUs (AMD EPYC).", "Together these used 14 vCPU-minutes."]}}